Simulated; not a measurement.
{"formula": "Ti3Ta", "space_group": "Imm2", "property": "plasma frequency and Fermi velocity", "method": {"name": "r²SCAN", "program": "The DFT code and BoltzTraP2 26.3.1", "known_error": "In our tests on 28 metals, its plasma frequencies missed the measured ones by 13% in the median and were mostly too high, most of all in the magnets Fe and FeSn, at 1.7 and 2.6 times the measured."}, "notes": ["BoltzTraP2 interpolated the bands from 624 irreducible k-points. The sums over the Fermi surface are at 300 K, without spin–orbit coupling. The plasma frequency is Drude's, unscreened. All electrons are taken to have one mean free path λ, which isn't calculated. Correlations that make electrons heavier are left out.", "These are the figures of the magnetic order that is given, and can change much with that order."], "caution": "The crystal's structure or ground state is in some doubt; see the notes after the results.", "values": {"plasma_frequency_eV": 3.72, "rms_fermi_velocity_1e5_m_per_s": 3.0, "resistivity_times_mean_free_path_1e-16_ohm_m2": 11.5, "lowest_plasma_frequency_eV": 3.06, "highest_plasma_frequency_eV": 4.2, "resistivity_times_mean_free_path_along_best_axis_1e-16_ohm_m2": 8.82, "resistivity_times_mean_free_path_along_worst_axis_1e-16_ohm_m2": 16.6}, "structure": {"cell": {"a": 2.787, "b": 9.458, "c": 5.329}, "sites": [["Ti", "2a", 0, 0, 0], ["Ti", "4d", 0, 0.2499, 0.2754], ["Ta", "2b", 0, 0.5, 0.0085]], "relaxed_in": "r²SCAN", "starting_structure": "a calculated one from the Alexandria database"}, "ground_state": {"method": "r²SCAN", "program": "dft", "energy_above_hull_meV_per_atom": 77, "magnetic_order": "antiferromagnetic", "kind_of_order_is_decided_in_this_method": false}, "notes_on_the_results": {"notes": ["The plasma frequency is 4.20 eV along c, 3.81 along a and 3.06 along b, with a root mean square of 3.72. On their own k-mesh, these sums have 1.03 states per eV and atom at the Fermi level.", "The resistivity times λ is 8.82 × 10⁻¹⁶ Ω m² along c, 11.4 along a and 16.6 along b, with a harmonic mean of 11.5.", "The remaining notes are on the crystal's structure and ground state.", "The magnetic order is undecided, since the lowest states are too close to rank with confidence. DFT often gives a metal weak moments that the real one lacks, so this one's may not be real."]}, "run_times": {"this_property": ["r²SCAN single point with band energies, 5 runs (8 atoms, 1,536 k-points, spin-polarised): from 34 s (bands at 112 k-points) to 61 s (bands at 624 k-points) on 16 vCPUs (AMD EPYC), summing to 4.0 min.", "BoltzTraP2, band interpolation and Boltzmann transport, 3 runs (8 atoms, 20 bands): from 6 s (112 irreducible k-points) to 9 s (624 irreducible k-points) on 4 vCPUs (AMD EPYC), summing to 22 s.", "Together these used 65 vCPU-minutes."]}}